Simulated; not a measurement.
{"formula": "TiVMoO6", "space_group": "P4_2nm", "property": "phonon spectrum", "method": {"name": "harmonic phonons by finite displacements in r²SCAN+U", "program": "Our DFT code for the forces and phonopy 4.13 for the dynamical matrices, with our own scripts for the force constants, their interpolation and the sums", "known_error": "In our tests of r²SCAN, 11 of 136 crystals with a measured structure had an imaginary mode, and in 7 crystals whose lowest mode was at 20i to 73i cm⁻¹, VASP's lay within 9 cm⁻¹ of it. Those tests had phonopy's usual interpolation, and not this one, which hasn't been tested against measurement. It's least sure for the softest sound waves, which it can make too stiff or too soft, above all in layers, chains or molecules."}, "notes": ["The force constants are from frozen waves at 6 distinct wavevectors, on a superlattice that is at least 9 Å across.", "The LO–TO splitting is from Born charges and ε∞ found by perturbation theory in our DFT code with PBEsol+U, on the crystal as relaxed in PBEsol+U, with a U of 4.38 eV on Mo and 2.4 eV on V, so the longitudinal modes and the highest frequency are less sure than the rest.", "The zone's boundary is listed only where a wave doubles the cell.", "A negative frequency is an imaginary one.", "The remaining notes are on the crystal's structure and ground state.", "The gap in r²SCAN+U may be too narrow, but a U on Mo or W can also open a gap in a crystal that is really a metal.", "r²SCAN+U can choose the wrong magnetic order, or give one to a crystal that really has none."], "caution": "Some of these results are doubtful; see the notes after them.", "values": {"has_imaginary_modes": true, "most_imaginary_frequency_cm-1": -247, "most_imaginary_at": "Z", "highest_frequency_cm-1": 790, "optical_frequencies_at_gamma_cm-1": [-242, -242, 116, 116, 150, 161, 161, 172, 220, 231, 249, 249, 250, 275, 275, 282, 294, 294, 301, 321, 321, 328, 353, 356, 356, 364, 369, 369, 379, 379, 379, 418, 426, 433, 433, 477, 477, 479, 500, 504, 539, 539, 560, 560, 570, 590, 630, 679, 699, 758, 790], "frequencies_at_zone_boundary_cm-1": {"Z": [-247, -247, 74, 74, 88, 88, 149, 149, 167, 167, 174, 174, 245, 245, 247, 247, 272, 272, 307, 307, 308, 308, 330, 330, 349, 349, 358, 358, 359, 359, 387, 387, 413, 413, 424, 424, 437, 437, 466, 466, 499, 499, 539, 539, 562, 562, 574, 574, 636, 636, 701, 701, 778, 778], "A": [-60, -60, 96, 96, 143, 143, 162, 171, 171, 174, 208, 208, 231, 252, 254, 254, 264, 264, 272, 274, 294, 298, 302, 325, 325, 326, 328, 352, 362, 380, 387, 387, 414, 414, 422, 422, 438, 438, 443, 453, 469, 488, 488, 491, 547, 547, 571, 571, 641, 668, 724, 737, 746, 768], "M": [-52, -52, 99, 99, 122, 122, 138, 138, 173, 173, 213, 213, 251, 251, 270, 270, 272, 272, 298, 298, 301, 301, 326, 326, 327, 327, 332, 332, 340, 340, 353, 353, 406, 406, 417, 417, 450, 450, 470, 470, 476, 476, 485, 485, 546, 546, 574, 574, 657, 657, 725, 725, 761, 761], "X": [65, 65, 151, 151, 173, 173, 178, 178, 192, 192, 208, 208, 231, 231, 253, 253, 261, 261, 277, 277, 295, 295, 301, 301, 342, 342, 365, 365, 369, 369, 390, 390, 402, 402, 425, 425, 460, 460, 491, 491, 501, 501, 526, 526, 554, 554, 576, 576, 660, 660, 712, 712, 773, 773], "R": [83, 83, 156, 156, 165, 165, 174, 174, 198, 198, 221, 221, 224, 224, 253, 253, 259, 259, 271, 271, 293, 293, 306, 306, 322, 322, 364, 364, 374, 374, 392, 392, 408, 408, 428, 428, 460, 460, 493, 493, 499, 499, 526, 526, 550, 550, 578, 578, 651, 651, 725, 725, 764, 764]}, "dispersion_cm-1": {"(ζ, 0, 0)": {"ζ = 0": [-242, -76, 0, 0, 0, 116, 118, 150, 161, 162, 172, 220, 231, 249, 250, 270, 275, 282, 292, 294, 301, 316, 321, 328, 336, 353, 356, 362, 364, 369, 374, 379, 379, 406, 418, 426, 433, 433, 477, 479, 500, 504, 516, 539, 546, 560, 570, 590, 630, 679, 699, 709, 758, 790], "ζ = 1/4*": [-51, 74, 87, 113, 135, 145, 145, 152, 176, 183, 200, 219, 231, 242, 244, 247, 262, 273, 277, 290, 306, 323, 325, 328, 334, 342, 347, 354, 359, 364, 375, 383, 401, 413, 418, 423, 442, 445, 478, 483, 491, 505, 520, 541, 545, 551, 580, 584, 646, 667, 696, 726, 754, 786], "ζ = 1/2": [65, 65, 151, 151, 173, 173, 178, 178, 192, 192, 208, 208, 231, 231, 253, 253, 261, 261, 277, 277, 295, 295, 301, 301, 342, 342, 365, 365, 369, 369, 390, 390, 402, 402, 425, 425, 460, 460, 491, 491, 501, 501, 526, 526, 554, 554, 576, 576, 660, 660, 712, 712, 773, 773]}, "(ζ, ζ, 0)": {"ζ = 0": [-242, -76, 0, 0, 0, 116, 118, 150, 161, 162, 172, 220, 231, 249, 250, 270, 275, 282, 292, 294, 301, 316, 321, 328, 336, 353, 356, 362, 364, 369, 374, 379, 379, 406, 418, 426, 433, 433, 477, 479, 500, 504, 516, 539, 546, 560, 570, 590, 630, 679, 699, 709, 758, 790], "ζ = 1/4*": [-50, 54, 83, 96, 153, 156, 169, 169, 175, 200, 206, 211, 220, 235, 251, 270, 273, 274, 275, 290, 298, 304, 307, 321, 321, 342, 359, 360, 361, 374, 379, 384, 398, 407, 418, 418, 450, 455, 466, 478, 480, 491, 509, 542, 544, 557, 566, 573, 651, 656, 706, 745, 757, 777], "ζ = 1/2": [-52, -52, 99, 99, 122, 122, 138, 138, 173, 173, 213, 213, 251, 251, 270, 270, 272, 272, 298, 298, 301, 301, 326, 326, 327, 327, 332, 332, 340, 340, 353, 353, 406, 406, 417, 417, 450, 450, 470, 470, 476, 476, 485, 485, 546, 546, 574, 574, 657, 657, 725, 725, 761, 761]}, "(0, 0, ζ)": {"ζ = 0": [-242, -242, 0, 0, 0, 116, 116, 150, 161, 161, 172, 220, 249, 249, 250, 275, 275, 282, 294, 294, 301, 321, 321, 321, 338, 356, 356, 364, 369, 369, 379, 379, 379, 418, 424, 426, 433, 433, 477, 477, 496, 500, 539, 539, 560, 560, 570, 575, 627, 630, 699, 703, 760, 790], "ζ = 1/4*": [-244, -244, 43, 43, 78, 106, 106, 156, 166, 166, 181, 199, 242, 245, 245, 274, 274, 274, 288, 302, 302, 324, 324, 335, 341, 351, 351, 357, 366, 366, 383, 383, 396, 420, 423, 425, 434, 434, 472, 472, 497, 500, 539, 539, 561, 561, 571, 575, 632, 633, 700, 701, 766, 787], "ζ = 1/2": [-247, -247, 74, 74, 88, 88, 149, 149, 167, 167, 174, 174, 245, 245, 247, 247, 272, 272, 307, 307, 308, 308, 330, 330, 349, 349, 358, 358, 359, 359, 387, 387, 413, 413, 424, 424, 437, 437, 466, 466, 499, 499, 539, 539, 562, 562, 574, 574, 636, 636, 701, 701, 778, 778]}}, "density_of_states": {"bin_width_cm-1": 40, "percent_of_modes": [0, 2, 3, 5, 8, 7, 9, 8, 9, 8, 7, 6, 6, 5, 4, 0, 3, 2, 3, 3], "percent_imaginary": 1.0}, "mean_frequency_cm-1": null, "zero_point_energy_meV_per_atom": null, "vibrational_entropy_J_per_K_mol_atoms": null, "isochoric_heat_capacity_J_per_K_mol_atoms": null}, "structure": {"cell": {"a": 4.593, "c": 9.11}, "sites": [["Ti", "2a", 0, 0, 0], ["V", "2a", 0, 0, 0.3391], ["Mo", "2a", 0, 0, 0.6692], ["O", "4c", 0.1965, 0.1965, 0.8437], ["O", "4c", 0.2014, 0.2014, 0.5073], ["O", "4c", 0.2053, 0.2053, 0.1731]], "relaxed_in": "r²SCAN+U (U = 1.4 eV on Ti, 1 eV on V and 2.7 eV on Mo)", "starting_structure": "a calculated one from the Alexandria database"}, "ground_state": {"method": "r²SCAN+U", "program": "our DFT code", "energy_above_hull_meV_per_atom": 29, "magnetic_order": "antiferromagnetic"}, "notes_on_the_results": {"notes": ["For the interpolation, each force constant, apart from the dipoles' part, which is summed by Ewald's method, is shared among its pair's periodic images, with weights that fall as the seventh power of their distance, and the shares are then adjusted to meet Born and Huang's conditions of rotational invariance and zero stress. That leaves the modes at the superlattice's own wavevectors as they were calculated.", "There are imaginary modes at 4 of the 6 wavevectors that were calculated. The lowest calculated mode is 247i cm⁻¹ at Z. It has 67% of its kinetic energy on O, 23% on Mo and 10% on Ti, and moves the atoms mostly perpendicular to c. O moves furthest. So the crystal would distort at 0 K, unless zero-point motion prevents it. Heat can make such a structure stable, which harmonic phonons can't show.", "The optical frequencies at Γ are without the shift of the longitudinal modes, which takes none above the highest.", "The sums over the modes don't count as values, since they need every mode to be real. With every imaginary mode, which is 1.0% of all, taken as a real one of the same size, the sums over the zone give a mean frequency of 371 cm⁻¹, a zero-point energy of 69.0 meV per atom, and at 298 K an entropy of 17.5 and a heat capacity of 18.9 J/(K·mol of atoms). The lowest gap in the spectrum runs from 590 to 627 cm⁻¹.", "The forces are those of its calculated antiferromagnetic order at 0 K.", "The dispersion's lines are in the reciprocal axes of the conventional cell, and run from Γ up to the wave that doubles the primitive cell. A point with * is interpolated, which is least sure for the lowest branches, and can make a real mode imaginary, or an imaginary one real. At ζ = 0 the longitudinal modes have their shift for that direction. On a superlattice under 10 Å across, a low mode with * can be off by half or more, as one was in our test of HfVGe."]}, "run_times": {"this_property": ["Our DFT code, r²SCAN+U single point, 75 runs (spin-polarised): from 49 s (18 atoms, 512 k-points) to 7.7 min (36 atoms, 256 k-points) on 16 vCPUs, summing to 6.1 h.", "Our DFT code, PBEsol+U single point, 5 runs (18 atoms, spin-polarised): from 34 s (32 k-points, light settings) to 1.9 min (192 k-points) on 4 vCPUs (Intel Xeon), summing to 5.4 min.", "Our DFT code, PBEsol+U single point (18 atoms, 256 k-points, spin-polarised): 18 s on 16 vCPUs (AMD EPYC).", "Our DFT code, PBEsol+U search for the lowest filling of the orbitals, 2 runs (18 atoms, 18 k-points, spin-polarised, light settings): 29 to 62 s each on 4 vCPUs.", "Our DFT code, PBEsol+U relaxation (18 atoms, 100 k-points, spin-polarised, 7 steps): 21 s on 16 vCPUs (AMD EPYC).", "Our DFT code, PBEsol+U single point with band energies, 2 runs (18 atoms, 192 k-points, spin-polarised): 14 s (bands at 18 k-points) and 25 s (bands at 114 k-points) on 16 vCPUs (AMD EPYC).", "Our DFT code, PBEsol+U DFPT permittivity and Born charges with their ground state (18 atoms, 192 k-points, further k-points of its own for the field's response, spin-polarised): 3.6 min on 16 vCPUs (AMD EPYC).", "phonopy, phonon spectrum and thermal properties from given force constants (18 atoms): 3 s on 4 vCPUs (AMD EPYC).", "phonopy, phonon spectrum and thermal properties from given force constants (18 atoms): 30 s on 1 vCPU (Intel Xeon).", "phonopy, phonon density of states from given force constants (18 atoms): 5 s on 1 vCPU (Intel Xeon).", "phonopy, phonon dispersion from given force constants (18 atoms): 1 s on 1 vCPU (Intel Xeon).", "Together these used 100 vCPU-hours."]}}